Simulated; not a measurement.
{"formula": "Zn2SnO4", "space_group": "P4_122", "property": "a dopant's or impurity's charge states, levels and formation energy", "of": {"defect": "F on O's site", "site": ["O", "8d", 0.0103, 0.2554, 0.7561]}, "series": ["Guests on O's site in Zn2SnO4 (P4_122)", "F on O's site in different crystals"], "results": {"r²SCAN": {"method": {"name": "r²SCAN supercell at one k-point, searched from several starting structures in PBEsol, corrected for its size, and set against HSE06's band edges, with the energies of the states that are stable or nearly so from a larger supercell of 280 atoms", "program": "VASP 6.6.1 for the supercells and the alignment of the band edges, and our DFT code for the host's permittivities, gap in HSE06 and competing phases, with our own scripts for the search, the relaxations and the size correction", "known_error": "As it's run here, 16 levels of single donors were 0.12 eV from measured ones on average, or 39% of their mean depth. It gave no value for 4 more, which may be the harder ones. The tests of the method as it's run here weren't blind: the calculation, and our rules for which values count, were refined after results on those cases had been seen, though nothing was fitted to them. With earlier builds and no larger supercell, a blind test missed our pass mark on 20 donors, whose depths were 0.15 eV from measured ones on average (75% of the mean depth). Formation energies were checked only for 8 interstitial 3d metals in Si, and were 0.43 eV (16%) from measured ones on average, and mostly too low.", "formation_energies": "They are VASP's, all lowered by 0.12 eV, which is our DFT code's difference from it on single points at a charge of +1, each with its own elements. That is because VASP's PAW files here are lighter."}, "values": {"host_band_gap_in_HSE06_eV": 3.27, "stable_charges": [1, 0], "transition_levels": [{"charges": "+1/0", "rests_on": "a hydrogen-like model with r²SCAN's band mass", "above_valence_band_eV": 3.24, "below_conduction_band_eV": 0.03, "kind": "shallow donor"}], "formation_energy_with_fermi_level_at_valence_band_top_eV": {"+1": -2.59, "0": 0.66}, "formation_energy_with_fermi_level_in_mid_gap_eV": -0.95, "growth_for_these_energies": {"favours_the_defect": "most", "chemical_potentials_from_elements_at_0_K_eV": {"F": -3.66, "O": -2.81}, "in_equilibrium_with": ["the phases into which the crystal would decompose, in its place", "elemental Sn", "solid ZnO from the Materials Project", "solid SnO₂ from the Materials Project", "solid ZnF₂ from the Materials Project"]}}, "bader_charges": {"method": "Bader's partition of r²SCAN's density in our DFT code, on VASP's structures and spins, in units of e. They are usually much smaller than formal charges.", "by_the_cell's_charge": {"+1": {"guest": -0.8, "atom_that_it_replaces": -1.3, "nearest_neighbours": [{"element": "Zn", "count": 3, "mean_charge": 1.36, "in_the_perfect_crystal": 1.35}, {"element": "Sn", "count": 1, "mean_charge": 2.56, "in_the_perfect_crystal": 2.53}]}}}, "second_code": {"method": "Our DFT code repeated the stable states in r²SCAN as single points on VASP's structures and spins, with its own PAW files and its own energies of the elements. It then searched each for a lower electronic state, with the spin free and the atoms held. The structures, the band edges, any change in a larger supercell and any hydrogen-like estimate are taken from the first calculation, so those aren't checked.", "formation_energy_from_the_elements_in_mid_gap": {"VASP_eV": -1.68, "dft_eV": -1.81, "difference_as_percent": -7.3}, "search_by_charge": {"+1": "It found no state more than 0.05 eV lower."}}}, "HSE06": {"method": {"name": "HSE06 supercell at one k-point, with the atoms relaxed from where r²SCAN left them after a search in PBEsol, and corrected for its size, with r²SCAN's changes of energy in a larger supercell of 280 atoms", "program": "Our DFT code, after the semilocal runs in VASP 6.6.1, with our own scripts for the search, the relaxations and the size correction", "known_error": "As it's run here, 19 levels of single donors were 0.10 eV from measured ones on average, or 32% of their mean depth. It gave no value for 1 more, which may be the harder ones. The tests of the method as it's run here weren't blind: the calculation, and our rules for which values count, were refined after results on those cases had been seen, though nothing was fitted to them. With an earlier build of VASP, no larger supercell and the atoms held, a blind test missed our pass mark on 20 donors, whose depths were 0.13 eV from measured ones on average (59% of the mean depth)."}, "values": {"host_band_gap_eV": 3.31, "stable_charges": [1, 0], "transition_levels": [{"charges": "+1/0", "rests_on": "a hydrogen-like model with r²SCAN's band mass", "above_valence_band_eV": 3.28, "below_conduction_band_eV": 0.03, "kind": "shallow donor"}]}}, "DD-RSH-CAM": {"method": {"name": "DD-RSH-CAM supercell at one k-point, with the atoms relaxed from where r²SCAN left them after a search in PBEsol, and corrected for its size, with r²SCAN's changes of energy in a larger supercell of 280 atoms", "program": "Our DFT code, after the semilocal runs in VASP 6.6.1, with our own scripts for the search, the relaxations and the size correction", "known_error": "As it's run here, 20 levels of single donors were 0.15 eV from measured ones on average, or 50% of their mean depth, and mostly too deep. The tests of the method as it's run here weren't blind: the calculation, and our rules for which values count, were refined after results on those cases had been seen, though nothing was fitted to them. With an earlier build of VASP, no larger supercell and the atoms held, a blind test missed our pass mark on 17 donors, whose depths were 0.19 eV from measured ones on average (79% of the mean depth)."}, "values": {"host_band_gap_eV": 4.78, "stable_charges": [1, 0], "transition_levels": [{"charges": "+1/0", "rests_on": "a hydrogen-like model with r²SCAN's band mass", "above_valence_band_eV": 4.75, "below_conduction_band_eV": 0.03, "kind": "shallow donor"}]}}}, "agreement": "The functionals r²SCAN, HSE06 and DD-RSH-CAM agree that this defect can turn positive (a donor level), and that it is stable at a charge of +1 and 0. A level counts here however deep it is, and needn't dope the crystal. The one level that can be compared is (+1/0): r²SCAN, HSE06 and DD-RSH-CAM make it shallow by the same hydrogen-like model, and differ by under 1% of the gap. These results aren't independent: the hybrids start from r²SCAN's structures and spins, or from each other's, and try no other charge, and r²SCAN takes HSE06's band edges.", "formation_energy_from_the_elements_in_mid_gap": {"about": "The guest comes from its element at 0 K, and any atom that it replaces returns to its own, so no compound limits their chemical potentials. The Fermi level is in the middle of HSE06's gap, and each method has its own lowest charge there. The elements have r²SCAN's structures and magnetic orders in each method, but for weak moments and moves worth under 0.05 eV, and any change that r²SCAN found in a larger supercell is added in each. Unless it's noted otherwise, the r²SCAN and rev-vdW-DF2 values are VASP's, shifted by our DFT code's difference from it on single points in r²SCAN. The HSE06 value comes from the same code and supercells as its levels, with no dispersion forces. The rev-vdW-DF2 value comes from single points in VASP on r²SCAN's structures and spins, at each charge within 0.5 eV of the lowest in r²SCAN. HSE06's and rev-vdW-DF2's formation energies haven't been checked against measurements.", "r²SCAN": {"program": "VASP, shifted towards our DFT code", "charge": 1, "energy_eV": -1.81}, "HSE06": {"program": "our DFT code", "charge": 1, "energy_eV": -1.84, "by_charge_with_fermi_level_at_valence_band_top_eV": {"+1": -3.5}}, "rev-vdW-DF2": {"program": "VASP, shifted towards our DFT code", "charge": 1, "energy_eV": -1.64}, "agreement": {"on_the_sign": "they agree", "spread_eV": 0.2, "spread_as_percent_of_the_mean_size": 11}}, "explaining_quantities": {"about": "These are for the first supercell, and the charges that came out stable, except those whose energy is only an estimate. Each functional relaxes from the last one's structure, and stops once it's predicted to gain under 8 meV more (16 in r²SCAN, after its first step), so distances may be a few hundredths of an Å off its own minimum, or still the last one's. One k-point can split bonds that should be equal, by as much as 6% for a soft centre in a narrow gap, and so a splitting of that size doesn't show a real distortion. A guest's move off its site may be false too. Orbitals are Kohn–Sham ones at the supercell's one k-point, which misses the band edges, and count from that functional's own valence-band top with no correction for the cell's charge, so they aren't transition levels. The nearest atoms needn't all be bonded.", "host_band_edges_on_r²SCAN's_structure_with_the_mean_potentials_aligned": {"r²SCAN": {"valence_band_top_eV": 0.0, "conduction_band_bottom_eV": 2.01}, "HSE06": {"valence_band_top_eV": -0.96, "conduction_band_bottom_eV": 2.31}}, "host_static_permittivity_in_r²SCAN_principal_values": [10.9, 10.9, 10.9], "r²SCAN": {"moments_and_shares": "within VASP's atomic spheres", "nearest_atoms_of_the_replaced_atom_Å": {"Zn": [1.97, 2.05, 2.11], "Sn": [2.03]}, "by_charge": {"+1": {"no_atom_moved_in_this_functional": true, "nearest_atoms_Å": {"Sn": [2.14], "Zn": [2.16, 2.25, 2.37]}, "guest_off_its_site_Å": 0.14, "largest_move_of_a_host_atom_Å": 0.3, "the_cell's_moment_μB": 0, "highest_filled_orbital": {"eV": -0.08, "percent_on_the_guest": 0}, "lowest_empty_orbital": {"eV": 2.62, "percent_on_the_guest": 1}}}}, "HSE06": {"moments_and_shares": "Hirshfeld's and Voronoi's, in our DFT code", "nearest_atoms_of_the_replaced_atom_Å": {"Zn": [1.98, 2.05, 2.11], "Sn": [2.03]}, "by_charge": {"+1": {"nearest_atoms_Å": {"Sn": [2.13], "Zn": [2.17, 2.26, 2.38]}, "guest_off_its_site_Å": 0.13, "largest_move_of_a_host_atom_Å": 0.29, "the_cell's_moment_μB": 0, "highest_filled_orbital": {"eV": -0.06, "percent_on_the_guest": 0}, "lowest_empty_orbital": {"eV": 3.95, "percent_on_the_guest": 1}}}}, "DD-RSH-CAM": {"moments_and_shares": "Hirshfeld's and Voronoi's, in our DFT code", "nearest_atoms_of_the_replaced_atom_Å": {"Zn": [1.99, 2.05, 2.12], "Sn": [2.02]}, "by_charge": {"+1": {"nearest_atoms_Å": {"Sn": [2.11], "Zn": [2.18, 2.25, 2.38]}, "guest_off_its_site_Å": 0.12, "largest_move_of_a_host_atom_Å": 0.28, "the_cell's_moment_μB": 0, "highest_filled_orbital": {"eV": -0.05, "percent_on_the_guest": 0}, "lowest_empty_orbital": {"eV": 5.43, "percent_on_the_guest": 1}}}}}, "structure": {"host": {"relaxed_in": "r²SCAN", "relaxed_by": "our DFT code", "cell": {"a": 6.133, "c": 8.615}, "sites": [["Zn", "4a", 0, 0.225, 0], ["Zn", "4c", 0.2538, 0.2538, 0.375], ["Sn", "4b", 0.5, 0.2339, 0], ["O", "8d", 0.0103, 0.2554, 0.7561], ["O", "8d", 0.2574, 0.4776, 0.9901]], "starting_structure": "a calculated one from the Alexandria database"}, "defect_in_r²SCAN": {"supercell_vectors_Å": [[6.133, 6.133, -8.615], [6.133, -6.133, -8.615], [-6.133, 6.133, -8.615]], "the_16_nearest_atoms_from_the_guest_by_charge_Å": {"+1": [["Sn", 1.5, 1.52, 0.08], ["Zn", -1.81, -0.05, -1.19], ["Zn", 1.5, -1.68, 0.09], ["Zn", 0.03, -0.24, 2.36], ["O", 2.88, -0.04, 0.15], ["O", 1.53, 1.28, 2.12], ["O", 0.06, 2.92, 0.01], ["O", 1.58, 1.59, -1.98], ["O", 1.56, -1.66, -2.0], ["O", -1.54, 1.29, 2.29], ["O", 1.55, -1.54, 2.14], ["O", -1.53, -1.53, 2.24], ["O", -1.58, 1.6, -2.19], ["O", 0.08, -3.14, 0.01], ["O", -1.57, -1.68, -2.16], ["O", -3.22, -0.03, 0.15]]}}}, "notes": {"on all the methods": ["Charges from +1 to −1 were calculated, in a supercell of 112 atoms whose images lie 12.2 Å apart. There, at one mean-value k-point, away from Γ, VASP relaxed 35 defect structures with PBEsol, and then, with r²SCAN, the best at each charge that the defect held. A relaxation stops, often at its first step in the second functional, once it is predicted to gain under 4 meV more in the first or 8 meV in the second (16 after its first step), and that gain is counted. One that runs out of steps may have up to 50 meV left. The size correction (after Kumagai and Oba) uses a static permittivity of 10.9. Of the structures in PBEsol, 4 began from random distortions on the reported site, at a charge of +1. Where PBEsol left other forms near the best there, the lowest few were relaxed in r²SCAN too. Last, one in PBEsol began from the best structure of a nearby charge. That stage found no clearly lower state that is counted. Each of two sites of O had its own search through the charges. The numbers here are for the site O1, on which the defect costs least in r²SCAN, to within 0.05 eV, at a charge of +1.", "At a charge of −1 the extra electrons spread widely from each of the search's usual starting structures that settled in PBEsol, whose conduction band lies too low. So four distorted starting structures were relaxed again at a k-point where that band lies 0.86 eV higher. The lowest structure that kept those electrons localised was relaxed in r²SCAN at the usual k-point, and kept them there too.", "The levels on the other site are only for information, and are from r²SCAN's energies in the first supercell, counted from HSE06's valence-band top. On O2 it costs 0.28 eV more in mid-gap, and has (+1/0) shallow, about 0.028 eV from the conduction-band bottom by a hydrogen-like model.", "Only the nearest neighbours are listed, so longer bonds may be left out.", "An element's sites are numbered in the order in which the structure lists them.", "Every value leaves out spin–orbit coupling, which in r²SCAN hardly changes the host's gap.", "The host was relaxed with its symmetry kept. On a coarser k-mesh that both codes took, VASP's gap with the supercell's PAW files differs from our DFT code's in HSE06 by −0.052 eV (−1.6%), and in DD-RSH-CAM by −0.070 eV (−1.5%). The conduction-band bottom is set by our DFT code's gap, so depths below it from VASP's cells would change by as much against VASP's own.", "DD-RSH-CAM's share of exact exchange comes from the electronic permittivity in r²SCAN, and wasn't made self-consistent. Fitted to the screening in the random-phase approximation on r²SCAN's bands, its inverse range is 1.46 Å⁻¹.", "The search can still miss a lower structure. In 91 settled defects of a random sample, twelve further random starting structures at each charge that they held lowered the least energy at some Fermi level by over 0.1 eV in 11, in r²SCAN's first supercell. The median of those falls was 0.4 eV (17% of the gap), and the largest 1.9 eV. Counting unstable charges too, 27 of 424 states fell by over 0.1 eV. This record's values include no such further random structures.", "To scale any error here, 0.1 eV is 3.1% of this crystal's gap in HSE06. The tests and other runs of ours that the methods' notes cite mostly used earlier builds of the programs."], "on r²SCAN": ["Aligned by the mean electrostatic potential, HSE06's valence-band top lies 0.96 eV below r²SCAN's, and its conduction-band bottom 0.30 eV above r²SCAN's, whose gap is 2.01 eV with the supercell's settings. Unless it is said below, a deep level stays put while those edges move, so its depth changes by that edge's shift.", "With r²SCAN, VASP also relaxed the states that are stable or nearly so in a larger supercell, of 280 atoms whose images lie 16.2 Å apart, and corrected them likewise. That changed their energies by −0.01 eV at +1. The results include those changes, while the structures are the first cell's. Any other charge takes the change of the nearest one that was repeated. Counting from the valence-band top, the first cell alone gave (+1/0) shallow, about 0.028 eV from the conduction-band bottom by a hydrogen-like model.", "The level (+1/0) is shallow: no deeper state of its electron was found by a search that began in PBEsol, and a hydrogen-like model with a calculated band mass of 0.25 free-electron masses binds it by roughly 0.028 eV.", "At a charge of +1, it has 1 Sn at 2.14 Å and 3 Zn at 2.16 to 2.37 Å, where O had 3 Zn at 1.97 to 2.11 Å and 1 Sn at 2.03 Å.", "These energies put the crystal 7 meV per atom above its competing phases of other formulas, which is within the functional's error, so it is taken as level with them, which narrows the chemical potentials' range or fixes them.", "With the Fermi level at the valence-band top, the formation energy is 5.15 eV at a charge of −1. By these runs that charge is never stable, and in a larger cell the defect may not keep it.", "F₂ and O₂ are taken as no richer than at 1000 K and 1 bar, and all else is at 0 K. With the Fermi level less than 2.59 eV above the valence-band top its energy is below zero, so it would form until it had pushed the Fermi level back.", "HSE06 often makes so wide a gap too narrow, by a few tenths of an eV or, in the widest, by over 2 eV, so levels may lie further from one edge or both than is given, and one just inside the true gap may be missed. The edges' error also passes into the formation energies of charged states, and of those with a shallow or localised carrier.", "The chemical potentials rest on energies at 0 K in r²SCAN, by our DFT code, of the elements, the host and any competing phases, each relaxed within its symmetry and searched for lower magnetic states in small cells. Those phases were picked from lists of known and predicted crystals by earlier calculations and learned potentials' estimates, so one may have been missed. Unmeasured cells that seem to be only the host with a little of the guest weren't counted."], "on HSE06": ["Our DFT code then relaxed the perfect cell and three of the defect's structures in HSE06, on the same lattice. The perfect cell's atoms moved by up to 0.02 Å, which gained 0.13 eV, and the defect's structures were given the same moves beforehand. The valence-band top and the gap of 3.31 eV are HSE06's by our DFT code for the crystal's own cell, whose atoms were relaxed likewise, but on a k-mesh and with its symmetry kept. That widened the gap by 0.04 eV.", "At each structure's end our DFT code searched for a lower electronic state, with the net spin free. The atoms were held in that search, so it can miss a state that is lower only once they have moved. For the states that count it found none more than 0.03 eV lower.", "With r²SCAN, VASP also relaxed the states that are stable or nearly so in a larger supercell, of 280 atoms whose images lie 16.2 Å apart, and corrected them likewise. That changed their energies by −0.01 eV at +1. HSE06 wasn't run in that cell, and its energies at those charges are given the same changes. Any other charge takes the change of the nearest one that was repeated.", "As the Fermi level rises through the gap, the defect's charge goes from +1 to 0. (+1/0) is shallow: no deeper state of its electron was found, and a hydrogen-like model with a calculated band mass of 0.25 free-electron masses binds it by roughly 0.028 eV. No negative state was found to be stable in the gap.", "Counting from the valence-band top, the study from r²SCAN's energies, in HSE06's gap of 3.27 eV on r²SCAN's structure, has (+1/0) shallow, about 0.028 eV from the conduction-band bottom by a hydrogen-like model.", "At a charge of +1, it has 1 Sn at 2.13 Å and 3 Zn at 2.17 to 2.38 Å, where O had 3 Zn at 1.98 to 2.12 Å and 1 Sn at 2.02 Å.", "In HSE06 some of the charge is in a band at a charge of 0, so that state is left out.", "The defect's own relaxation in HSE06 gained 0.01 eV at +1 and 0.05 eV at −1.", "These further numbers aren't settled. A state at a charge of 0 isn't counted, since some of the charge is in a band. If it is counted, then by HSE06's own states, at +1, 0 and −1, (+1/0) lies 0.41 eV inside the conduction band. The energy of so spread an electron depends on the cell. At its one k-point, the perfect crystal's lowest empty level lies 0.71 eV above the conduction-band bottom, and the electron gains up to 0.10 eV by exchange with itself.", "A shallow level's depth isn't the hybrid's own, since the model takes the mass and permittivity that the study in r²SCAN used. HSE06 often makes so wide a gap too narrow, by a few tenths of an eV or, in the widest, by over 2 eV, so levels may lie further from one edge or both than is given, and one just inside the true gap may be missed."], "on DD-RSH-CAM": ["Our DFT code then relaxed the perfect cell and three of the defect's structures in DD-RSH-CAM, on the same lattice. The perfect cell's atoms moved by up to 0.04 Å, which gained 0.55 eV, and the defect's structures were given the same moves beforehand. The valence-band top and the gap of 4.78 eV are DD-RSH-CAM's by our DFT code for the crystal's own cell, whose atoms were relaxed likewise, but on a k-mesh and with its symmetry kept. That widened the gap by 0.08 eV. DD-RSH-CAM's share of exact exchange falls from 100% at short range to 24% at long range, which is the inverse of the crystal's electronic permittivity, and is half way between at 0.3 Å.", "At each structure's end our DFT code searched for a lower electronic state, with the net spin free. The atoms were held in that search, so it can miss a state that is lower only once they have moved. For the states that count it found none more than 0.03 eV lower.", "With r²SCAN, VASP also relaxed the states that are stable or nearly so in a larger supercell, of 280 atoms whose images lie 16.2 Å apart, and corrected them likewise. That changed their energies by −0.01 eV at +1. DD-RSH-CAM wasn't run in that cell, and its energies at those charges are given the same changes. Any other charge takes the change of the nearest one that was repeated.", "As the Fermi level rises through the gap, the defect's charge goes from +1 to 0. (+1/0) is shallow: no deeper state of its electron was found, and a hydrogen-like model with a calculated band mass of 0.25 free-electron masses binds it by roughly 0.028 eV. No negative state was found to be stable in the gap (though the crossing (+1/−1) lies only 0.46 eV inside the conduction band).", "Counting from the valence-band top, the study from r²SCAN's energies, in HSE06's gap of 3.3 eV, has (+1/0) shallow, about 0.028 eV from the conduction-band bottom by a hydrogen-like model.", "At a charge of +1, it has 1 Sn at 2.11 Å and 3 Zn at 2.18 to 2.38 Å, where O had 3 Zn at 1.99 to 2.12 Å and 1 Sn at 2.01 Å.", "In DD-RSH-CAM some of the charge is in a band at a charge of 0, so that state is left out.", "The defect's own relaxation in DD-RSH-CAM gained 0.01 eV at +1 and 0.10 eV at −1.", "These further numbers aren't settled. A state at a charge of 0 isn't counted, since some of the charge is in a band. If it is counted, then by DD-RSH-CAM's own states, at +1, 0 and −1, (+1/0) lies 0.13 eV inside the conduction band. The energy of so spread an electron depends on the cell. At its one k-point, the perfect crystal's lowest empty level lies 0.74 eV above the conduction-band bottom, and the electron gains up to 0.40 eV by exchange with itself.", "A shallow level's depth isn't the hybrid's own, since the model takes the mass and permittivity that the study in r²SCAN used. In our tests on oxides of Zn, Cd or main-group metals, DD-RSH-CAM's gap was usually wider than the measured one, in nine of them by 0.7 eV on average. So this gap may be too wide, and levels may lie nearer one edge or both than is given."]}, "run_times": ["HSE06 single point, with a search for lower states, in our DFT code (112 atoms): 980 s on 16 vCPUs (Intel Xeon).", "HSE06 relaxation, with a search for lower states, in our DFT code, 4 runs (112 atoms): 387 to 1,006 s each on 16 vCPUs (AMD EPYC, Intel Xeon).", "HSE06 band edges of the host in our DFT code (28 atoms): 30 s on 16 vCPUs (AMD EPYC).", "HSE06 relaxation of the host's own cell in our DFT code (28 atoms): 87 s on 8 vCPUs (AMD EPYC).", "HSE06 band edges of the host in our DFT code (28 atoms): 61 s on 8 vCPUs (AMD EPYC).", "DD-RSH-CAM single point, with a search for lower states, in our DFT code (112 atoms): 1,457 s on 16 vCPUs (Intel Xeon).", "DD-RSH-CAM relaxation, with a search for lower states, in our DFT code, 4 runs (112 atoms): 927 to 2,750 s each on 16 vCPUs (AMD EPYC, Intel Xeon).", "DD-RSH-CAM band edges of the host in our DFT code (28 atoms): 41 s on 16 vCPUs (AMD EPYC).", "DD-RSH-CAM relaxation of the host's own cell in our DFT code (28 atoms): 169 s on 8 vCPUs (Intel Xeon).", "DD-RSH-CAM band edges of the host in our DFT code (28 atoms): 123 s on 8 vCPUs (AMD EPYC).", "HSE06 single point of a reference in our DFT code, 2 runs (2 atoms): 5 to 10 s each on 8 vCPUs (AMD EPYC).", "r²SCAN single point, with a search for lower states, in our DFT code, 2 runs (112 atoms): 86 to 105 s each on 16 vCPUs (Intel Xeon).", "r²SCAN single point of a reference in our DFT code, 2 runs (2 atoms): 5 to 12 s each on 8 vCPUs (AMD EPYC)."]}